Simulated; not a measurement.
{"formula": "HoPt3", "space_group": "Pm-3m", "property": "relaxed structure and ground state", "method": {"name": "vdW-DF2", "program": "VASP 6.6.1", "in_general": "The crystal is relaxed with density functional theory in VASP, a plane-wave PAW code, using vdW-DF2, a nonlocal van der Waals functional, with spin. DFT starts from a learned potential's guess (PET-MAD or PET-OMat) where that lies near the starting structure, and from the starting structure too where the guess goes far. A few collinear magnetic orders are tried wherever a moment survives, and the relaxation keeps the starting symmetry unless such an order lowers it. All this is at 0 K, for perfectly ordered crystals, without zero-point energy, spin–orbit coupling or a Hubbard U. VASP gives the energies, forces and stresses, and our own optimiser moves the atoms and the cell, with the stress corrected for the finite cutoff.", "caveats": ["Holding 4f in the core can leave false steps in formation energy against La and Lu, which keep it in the valence. We haven't measured them in vdW-DF2. A frozen 4f shell overstates the lanthanides' contraction. In our r²SCAN tests against measured cells, insulators' volumes were typically 2% too large with Pr or Nd and 1 to 2% too small with Dy to Tm, against 0.5% too large with Y, La or Lu.", "Our PAW files hold the 4f electrons of Ho in the core, as those of a trivalent ion, so its 4f moments and levels are left out unless a method treats that shell by name."]}, "notes": ["Ho is calculated as trivalent, with its 4f electrons held in the core, so their moment and levels are left out.", "Holding 4f in the core can leave false steps in formation energy against La and Lu, which keep it in the valence. We haven't measured them in vdW-DF2. A frozen 4f shell overstates the lanthanides' contraction. In our r²SCAN tests against measured cells, insulators' volumes were typically 2% too large with Pr or Nd and 1 to 2% too small with Dy to Tm, against 0.5% too large with Y, La or Lu."], "values": {"volume_Å3_per_atom": 19.19, "density_g_per_cm3": 16.23, "formation_energy_eV_per_atom": -1.101, "band_gap_eV": 0.0, "magnetic_order_without_4f_moments": "none"}, "structure": {"cell": {"a": 4.25}, "sites": [["Ho", "1a", 0, 0, 0], ["Pt", "3c", 0, 0.5, 0.5]], "relaxed_in": "vdW-DF2", "starting_structure": "a measured one from the Crystallography Open Database", "before_relaxation": {"space_group": "Pm-3m", "cell": {"a": 4.058}, "sites": [["Ho", "1a", 0, 0, 0], ["Pt", "3c", 0, 0.5, 0.5]]}}, "measured": ["Measured at an unlisted temperature: a = 4.058 Å (Moriarty et al., Acta Crystallographica 19, 285, 1965; COD 2310228). The relaxed volume is 14.9% larger."], "notes_on_the_results": {"notes": ["Relaxed HoPt₃: space group Pm-3m, 4 atoms in the primitive cell, 19.19 Å³ per atom, 16.23 g/cm³", "Neighbours: Ho has 12 Pt at 3.00 Å [cuboctahedron]. Pt has 4 Ho at 3.00 Å and 8 Pt at 3.00 Å [cuboctahedron].", "Formation energy: −1.101 eV per atom, from hcp Ho (space group P6_3/mmc) and fcc Pt (space group Fm-3m).", "Magnetism: no moments. No lower state came from starting with parallel or opposed spins. Ho's 4f moment is left out, since its 4f electrons are held in the core.", "Band gap (vdW-DF2): none, so it is a metal. The density of states at the Fermi level, averaged over about 0.1 eV, is 0.82 per eV per atom."]}, "run_times": {"this_calculation": ["VASP, vdW-DF2 single point, 10 runs (light settings): from 13 s (4 atoms, 432 k-points) to 2.3 min (8 atoms, 6×6×6 k-mesh, spin-polarised) on 16 vCPUs, summing to 8.4 min.", "The learned potential PET-OMat, finite-difference Hessian to precondition DFT's relaxation, 2 runs (4 atoms): 7 to 9 s each on 4 vCPUs (AMD EPYC).", "VASP, vdW-DF2 relaxation, 2 runs (4 atoms, 3 steps): 53 s (256 k-points) and 1.8 min (1,458 k-points) on 16 vCPUs.", "VASP, vdW-DF2 single point with band energies (4 atoms, 9×9×9 k-mesh, bands at 68 k-points): 31 s on 16 vCPUs (AMD EPYC).", "Together these used 3.1 vCPU-hours."]}}